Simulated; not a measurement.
{"material": "amorphous HfO₂ on GaP", "family": "amorphous insulators on silicon, germanium and other cubic channels", "design": {"channel": "GaP", "host": "Hf", "guest": null, "share": 0.5, "nitrogen": 0}, "what": "one periodic stack of partly crystallised HfO₂ and GaP(001), with two interfaces", "formula": "Ga48Hf38O88P40", "method": "A stack is periodic, with two abrupt interfaces on GaP(001), and has no native oxide, interlayer, hydrogen or fixed charge. Both of the channel's faces end in Ga. The insulator has just enough extra anions to take the electrons of the faces' cut bonds. The insulator was melted and quenched between the faces by the learned potential PET-MAD, with every mass set to 25 u, under restraints that keep the channel whole, its back bonds free of anions, the anions apart and the film unpolarised. Then r²SCAN relaxed it for up to about eight steps at one k-point, with the channel's inner planes held, and lined up the two sides by the potentials at their atoms. The insulator's edges are medians over 6 cells of the glass alone, which PET-MAD quenched and r²SCAN relaxed. They are from PBE0 with 1/ε∞ of exact exchange, in one snapshot of PET-MAD's zero-point and 300 K vibrations. The channel's edges are HSE06's at r²SCAN's lattice, with the valence edge raised as spin–orbit coupling raises r²SCAN's. The code is our DFT code, but for the channel's lattice and spin–orbit shift and the glass's ε∞, which are VASP's.", "check_against_measurements": {"summary": "This method failed its check, against internal photoemission from one group on 12 channels and photoemission from seven groups on silicon. Between channels, a change in the insulator's conduction edge over the channel's valence edge was 0.68 eV off (root mean square), where 0.5 was allowed and predicting no change gives 0.70. A change of insulator was 0.69 eV off for electrons, against 0.64, and 0.87 for holes, against 0.92. Without silica, both were about twice as far off as predicting no change. Against internal photoemission, the conduction edges of insulators other than silica lay 0.5 eV too low on silicon, on average, and 0.5 eV too high on germanium. Barriers for holes were 0.7 eV too high on average, and Al₂O₃'s and HfO₂'s on silicon 0.9 to 2.3 eV too high. Nine of the alloy channels weren't compared, SiGe among them. The channel's gap, which the barrier for electrons subtracts, is unchecked, as are the density, the permittivity and the bonds.", "properties": {}}, "caveats": ["The potential feels no long-range field, and it sets where the ions near the interface end up, and so the interface's dipole. Melting eight pairs again in r²SCAN moved their mean barriers by up to 0.7 eV, and the standard errors leave that out.", "A stack has a gap if r²SCAN gives it over 0.3 eV at its one k-point. The others are averaged in, and the mean is unsound if they are the majority.", "By our own rule, a cell is partly crystallised if its cations' strongest Bragg peak is over half a perfect crystal's. Glassy ones have 0.15 to 0.4 of it, and some lie between.", "The hybrid's gaps of these glasses can miss those of real films by about 2 eV either way. Silica's is 9.9 eV against a measured 8.9 (Afanas'ev and Stesmans, 2000)."], "this_stack": {"electron_barrier_ev": 1.716, "hole_barrier_ev": 2.277, "r2scan_gap_at_one_k_point_ev": 2.331}, "mean_of_all_stacks": {"electron_barrier_ev": 1.672, "hole_barrier_ev": 2.322, "percent_with_a_gap": 100.0}, "partly_crystallised": true, "strongest_bragg_peak_of_the_cations": 0.672, "mean_atom_of_the_channel_faces": {"bonds_to_insulator_anions": 1.938, "bonds_to_insulator_cations": 0.0, "bonds_along_the_face": 0.0, "share_with_under_four_bonds": 0.062}, "largest_force_left_ev_angstrom": 0.05, "quench_ps": 14.1, "structure_from_learned_potential": {"lattice_angstrom": [[10.9, 0.0, 0.0], [0.0, 10.9, 0.0], [0.0, 0.0, 28.855]], "sites_fractional": [["Ga", 0.0112, 0.0043, 0.4666], ["Ga", 0.2327, 0.2202, 0.4706], ["Ga", 0.9921, 0.4758, 0.474], ["Ga", 0.2634, 0.7529, 0.4738], ["Ga", 0.4795, 0.9727, 0.4746], ["Ga", 0.762, 0.2514, 0.4676], ["Ga", 0.5158, 0.5001, 0.4677], ["Ga", 0.7351, 0.7251, 0.4733], ["P", 0.1293, 0.3692, 0.4264], ["P", 0.3775, 0.116, 0.4264], ["P", 0.1329, 0.8705, 0.4245], ["P", 0.3811, 0.6242, 0.4253], ["P", 0.6281, 0.3664, 0.4221], ["P", 0.878, 0.1215, 0.4219], ["P", 0.6252, 0.869, 0.4279], ["P", 0.8824, 0.6218, 0.4285], ["Ga", 0.0012, 0.2514, 0.3767], ["Ga", 0.2503, 0.9983, 0.377], ["Ga", 0.0016, 0.7494, 0.379], ["Ga", 0.2522, 0.5007, 0.379], ["Ga", 0.4977, 0.2462, 0.3774], ["Ga", 0.7475, 0.9964, 0.3781], ["Ga", 0.5009, 0.7497, 0.3776], ["Ga", 0.7537, 0.5004, 0.3783], ["P", 0.125, 0.125, 0.3305], ["P", 0.375, 0.375, 0.3305], ["P", 0.125, 0.625, 0.3305], ["P", 0.375, 0.875, 0.3305], ["P", 0.625, 0.125, 0.3305], ["P", 0.875, 0.375, 0.3305], ["P", 0.625, 0.625, 0.3305], ["P", 0.875, 0.875, 0.3305], ["Ga", 0.0, 0.0, 0.2833], ["Ga", 0.25, 0.25, 0.2833], ["Ga", 0.0, 0.5, 0.2833], ["Ga", 0.25, 0.75, 0.2833], ["Ga", 0.5, 0.0, 0.2833], ["Ga", 0.75, 0.25, 0.2833], ["Ga", 0.5, 0.5, 0.2833], ["Ga", 0.75, 0.75, 0.2833], ["P", 0.125, 0.375, 0.2361], ["P", 0.375, 0.125, 0.2361], ["P", 0.125, 0.875, 0.2361], ["P", 0.375, 0.625, 0.2361], ["P", 0.625, 0.375, 0.2361], ["P", 0.875, 0.125, 0.2361], ["P", 0.625, 0.875, 0.2361], ["P", 0.875, 0.625, 0.2361], ["Ga", 0.0, 0.25, 0.1889], ["Ga", 0.25, 0.0, 0.1889], ["Ga", 0.0, 0.75, 0.1889], ["Ga", 0.25, 0.5, 0.1889], ["Ga", 0.5, 0.25, 0.1889], ["Ga", 0.75, 0.0, 0.1889], ["Ga", 0.5, 0.75, 0.1889], ["Ga", 0.75, 0.5, 0.1889], ["P", 0.125, 0.125, 0.1417], ["P", 0.375, 0.375, 0.1417], ["P", 0.125, 0.625, 0.1417], ["P", 0.375, 0.875, 0.1417], ["P", 0.625, 0.125, 0.1417], ["P", 0.875, 0.375, 0.1417], ["P", 0.625, 0.625, 0.1417], ["P", 0.875, 0.875, 0.1417], ["Ga", 0.0006, 0.0002, 0.0913], ["Ga", 0.2435, 0.2551, 0.0954], ["Ga", 0.0019, 0.5041, 0.0937], ["Ga", 0.2463, 0.7522, 0.0909], ["Ga", 0.5057, 0.9963, 0.0931], ["Ga", 0.7528, 0.2448, 0.0944], ["Ga", 0.4999, 0.5062, 0.0933], ["Ga", 0.7499, 0.7502, 0.093], ["P", 0.1257, 0.3806, 0.045], ["P", 0.3677, 0.1246, 0.0499], ["P", 0.1137, 0.8682, 0.0414], ["P", 0.3827, 0.6319, 0.0415], ["P", 0.6351, 0.3788, 0.0471], ["P", 0.8738, 0.1291, 0.0436], ["P", 0.6362, 0.878, 0.0431], ["P", 0.8795, 0.6296, 0.0463], ["Ga", 0.977, 0.278, 0.998], ["Ga", 0.2471, 0.996, 0.0015], ["Ga", 0.9734, 0.7488, 0.985], ["Ga", 0.2742, 0.4828, 0.9996], ["Ga", 0.4807, 0.2707, 0.0138], ["Ga", 0.7809, 0.9832, 0.9918], ["Ga", 0.4899, 0.7847, 0.9949], ["Ga", 0.7655, 0.5014, 0.9993], ["O", 0.0161, 0.7345, 0.6759], ["O", 0.4647, 0.4965, 0.6823], ["O", 0.9735, 0.9899, 0.6969], ["O", 0.7031, 0.2493, 0.7035], ["O", 0.7204, 0.2962, 0.7886], ["Hf", 0.3914, 0.351, 0.571], ["O", 0.4471, 0.4068, 0.512], ["O", 0.6366, 0.5934, 0.4975], ["O", 0.251, 0.7447, 0.5928], ["O", 0.3957, 0.3609, 0.9716], ["O", 0.2782, 0.4973, 0.8541], ["Hf", 0.382, 0.1533, 0.8324], ["O", 0.7586, 0.7616, 0.5357], ["O", 0.3878, 0.9144, 0.9812], ["Hf", 0.1033, 0.3256, 0.6538], ["O", 0.5416, 0.4779, 0.6005], ["Hf", 0.4332, 0.8832, 0.5771], ["Hf", 0.1328, 0.3717, 0.8252], ["Hf", 0.6525, 0.1112, 0.58], ["O", 0.6881, 0.5966, 0.9565], ["Hf", 0.6581, 0.6178, 0.5686], ["O", 0.8103, 0.0148, 0.607], ["O", 0.458, 0.9996, 0.696], ["O", 0.0143, 0.9413, 0.7901], ["O", 0.2102, 0.4285, 0.694], ["O", 0.7815, 0.3417, 0.8693], ["O", 0.3694, 0.8628, 0.5058], ["O", 0.2521, 0.247, 0.617], ["Hf", 0.6462, 0.9996, 0.885], ["Hf", 0.8246, 0.3952, 0.7381], ["O", 0.8789, 0.3989, 0.9663], ["O", 0.7432, 0.4749, 0.6755], ["O", 0.0809, 0.1827, 0.8098], ["Hf", 0.671, 0.0968, 0.7648], ["O", 0.248, 0.2623, 0.8768], ["O", 0.1802, 0.1739, 0.6966], ["Hf", 0.6513, 0.4375, 0.8286], ["O", 0.2634, 0.6851, 0.6814], ["O", 0.4667, 0.0128, 0.8761], ["Hf", 0.3381, 0.1138, 0.6656], ["O", 0.4921, 0.6997, 0.5729], ["O", 0.5393, 0.0183, 0.5317], ["O", 0.064, 0.9633, 0.5902], ["Hf", 0.1633, 0.1225, 0.5696], ["Hf", 0.9109, 0.8799, 0.85], ["O", 0.2055, 0.7795, 0.9409], ["O", 0.7331, 0.094, 0.8365], ["O", 0.7356, 0.8364, 0.8793], ["O", 0.6613, 0.9196, 0.7814], ["O", 0.2889, 0.2844, 0.7868], ["Hf", 0.1546, 0.6437, 0.8995], ["Hf", 0.1264, 0.5931, 0.5687], ["Hf", 0.6365, 0.8519, 0.6702], ["Hf", 0.3649, 0.8476, 0.7133], ["O", 0.5188, 0.2326, 0.6039], ["Hf", 0.678, 0.7388, 0.7737], ["O", 0.2413, 0.0002, 0.8532], ["O", 0.8846, 0.876, 0.9623], ["O", 0.45, 0.7954, 0.647], ["Hf", 0.9037, 0.4661, 0.8979], ["O", 0.9516, 0.5326, 0.7136], ["O", 0.4387, 0.2653, 0.6913], ["Hf", 0.3635, 0.3935, 0.7377], ["O", 0.0214, 0.2394, 0.5903], ["O", 0.7659, 0.5658, 0.8659], ["O", 0.2448, 0.53, 0.7699], ["Hf", 0.1332, 0.8339, 0.6336], ["O", 0.727, 0.5306, 0.773], ["O", 0.2971, 0.745, 0.8597], ["O", 0.1649, 0.6485, 0.5058], ["Hf", 0.1924, 0.8554, 0.809], ["Hf", 0.1108, 0.1337, 0.8965], ["Hf", 0.1311, 0.5938, 0.7187], ["O", 0.5626, 0.6897, 0.8256], ["O", 0.9939, 0.7232, 0.5884], ["Hf", 0.3312, 0.8897, 0.912], ["O", 0.3172, 0.0262, 0.5952], ["O", 0.0316, 0.4931, 0.628], ["O", 0.0459, 0.5236, 0.8579], ["O", 0.7843, 0.7601, 0.7082], ["O", 0.2323, 0.9784, 0.7575], ["Hf", 0.3887, 0.6142, 0.8156], ["O", 0.0086, 0.3041, 0.8762], ["O", 0.0966, 0.7374, 0.7606], ["O", 0.8047, 0.5031, 0.5859], ["O", 0.9514, 0.0546, 0.8708], ["O", 0.7611, 0.2478, 0.6169], ["O", 0.8738, 0.1334, 0.7587], ["O", 0.8543, 0.774, 0.795], ["O", 0.9631, 0.3708, 0.7868], ["Hf", 0.836, 0.1289, 0.6723], ["O", 0.7442, 0.2057, 0.5296], ["Hf", 0.8862, 0.8722, 0.5698], ["O", 0.9158, 0.9315, 0.5093], ["Hf", 0.8736, 0.5954, 0.6516], ["O", 0.5017, 0.7789, 0.9282], ["O", 0.2272, 0.0338, 0.9391], ["Hf", 0.6341, 0.6705, 0.8984], ["O", 0.8651, 0.3684, 0.4928], ["O", 0.6882, 0.0542, 0.9459], ["O", 0.3394, 0.7637, 0.7756], ["O", 0.2385, 0.9381, 0.671], ["O", 0.5463, 0.7655, 0.7225], ["Hf", 0.0766, 0.0909, 0.7491], ["Hf", 0.3988, 0.6156, 0.6321], ["O", 0.9514, 0.2742, 0.6875], ["Hf", 0.8827, 0.2176, 0.8279], ["O", 0.028, 0.4614, 0.5368], ["Hf", 0.5925, 0.3587, 0.6589], ["O", 0.9917, 0.6304, 0.9369], ["O", 0.2864, 0.4999, 0.592], ["O", 0.0618, 0.7912, 0.8602], ["O", 0.4995, 0.1317, 0.7828], ["O", 0.4822, 0.4684, 0.7852], ["O", 0.7307, 0.7221, 0.6241], ["O", 0.2798, 0.2409, 0.5313], ["O", 0.118, 0.1072, 0.4996], ["O", 0.5818, 0.9536, 0.611], ["Hf", 0.9453, 0.8282, 0.7353], ["O", 0.5152, 0.5195, 0.8812], ["Hf", 0.3784, 0.3976, 0.9007], ["Hf", 0.8748, 0.3412, 0.564], ["O", 0.2445, 0.5131, 0.9388], ["O", 0.0564, 0.1894, 0.9559], ["O", 0.709, 0.0109, 0.6968], ["O", 0.4867, 0.283, 0.863]]}, "structure_after_r2scan": {"lattice_angstrom": [[10.9, 0.0, 0.0], [0.0, 10.9, 0.0], [0.0, 0.0, 28.855]], "sites_fractional": [["Ga", 0.0092, 0.0065, 0.4678], ["Ga", 0.2295, 0.2219, 0.4724], ["Ga", 0.9893, 0.4774, 0.4764], ["Ga", 0.2601, 0.7537, 0.4753], ["Ga", 0.4755, 0.9739, 0.4759], ["Ga", 0.7593, 0.253, 0.4693], ["Ga", 0.5136, 0.5015, 0.4694], ["Ga", 0.7326, 0.727, 0.4751], ["P", 0.1267, 0.3709, 0.4278], ["P", 0.3744, 0.1177, 0.4274], ["P", 0.1306, 0.8714, 0.4256], ["P", 0.3788, 0.6251, 0.4266], ["P", 0.6254, 0.3676, 0.4232], ["P", 0.8755, 0.1229, 0.4229], ["P", 0.6227, 0.8702, 0.4291], ["P", 0.88, 0.6228, 0.4298], ["Ga", 0.0006, 0.2514, 0.3774], ["Ga", 0.2494, 0.9979, 0.3775], ["Ga", 0.0003, 0.7488, 0.3793], ["Ga", 0.2513, 0.5003, 0.3794], ["Ga", 0.4969, 0.246, 0.3778], ["Ga", 0.7467, 0.9961, 0.3785], ["Ga", 0.5001, 0.7493, 0.3781], ["Ga", 0.7529, 0.5003, 0.3789], ["P", 0.125, 0.125, 0.3305], ["P", 0.375, 0.375, 0.3305], ["P", 0.125, 0.625, 0.3305], ["P", 0.375, 0.875, 0.3305], ["P", 0.625, 0.125, 0.3305], ["P", 0.875, 0.375, 0.3305], ["P", 0.625, 0.625, 0.3305], ["P", 0.875, 0.875, 0.3305], ["Ga", 0.0, 0.0, 0.2833], ["Ga", 0.25, 0.25, 0.2833], ["Ga", 0.0, 0.5, 0.2833], ["Ga", 0.25, 0.75, 0.2833], ["Ga", 0.5, 0.0, 0.2833], ["Ga", 0.75, 0.25, 0.2833], ["Ga", 0.5, 0.5, 0.2833], ["Ga", 0.75, 0.75, 0.2833], ["P", 0.125, 0.375, 0.2361], ["P", 0.375, 0.125, 0.2361], ["P", 0.125, 0.875, 0.2361], ["P", 0.375, 0.625, 0.2361], ["P", 0.625, 0.375, 0.2361], ["P", 0.875, 0.125, 0.2361], ["P", 0.625, 0.875, 0.2361], ["P", 0.875, 0.625, 0.2361], ["Ga", 0.0, 0.25, 0.1889], ["Ga", 0.25, 0.0, 0.1889], ["Ga", 0.0, 0.75, 0.1889], ["Ga", 0.25, 0.5, 0.1889], ["Ga", 0.5, 0.25, 0.1889], ["Ga", 0.75, 0.0, 0.1889], ["Ga", 0.5, 0.75, 0.1889], ["Ga", 0.75, 0.5, 0.1889], ["P", 0.125, 0.125, 0.1417], ["P", 0.375, 0.375, 0.1417], ["P", 0.125, 0.625, 0.1417], ["P", 0.375, 0.875, 0.1417], ["P", 0.625, 0.125, 0.1417], ["P", 0.875, 0.375, 0.1417], ["P", 0.625, 0.625, 0.1417], ["P", 0.875, 0.875, 0.1417], ["Ga", 0.9978, 0.0014, 0.0918], ["Ga", 0.2425, 0.2564, 0.0955], ["Ga", 0.0002, 0.5048, 0.094], ["Ga", 0.2452, 0.7531, 0.0913], ["Ga", 0.5035, 0.998, 0.0932], ["Ga", 0.7498, 0.2471, 0.0947], ["Ga", 0.498, 0.5067, 0.0935], ["Ga", 0.7487, 0.7514, 0.0933], ["P", 0.1219, 0.3802, 0.0455], ["P", 0.366, 0.1262, 0.0502], ["P", 0.1103, 0.8686, 0.0429], ["P", 0.3799, 0.6326, 0.0423], ["P", 0.6313, 0.3801, 0.0474], ["P", 0.8694, 0.1295, 0.0447], ["P", 0.6322, 0.8784, 0.0438], ["P", 0.8786, 0.6315, 0.0472], ["Ga", 0.9701, 0.2793, 0.9991], ["Ga", 0.2414, 0.9991, 0.0034], ["Ga", 0.9732, 0.7524, 0.986], ["Ga", 0.2696, 0.4843, 0.0008], ["Ga", 0.4778, 0.2716, 0.0129], ["Ga", 0.7748, 0.9845, 0.993], ["Ga", 0.4847, 0.7861, 0.9956], ["Ga", 0.7592, 0.5063, 0.0008], ["O", 0.0103, 0.7389, 0.678], ["O", 0.4563, 0.502, 0.6853], ["O", 0.9645, 0.9949, 0.6995], ["O", 0.6935, 0.2499, 0.7058], ["O", 0.7098, 0.2987, 0.7911], ["Hf", 0.3836, 0.3566, 0.573], ["O", 0.4451, 0.4126, 0.5151], ["O", 0.6334, 0.5963, 0.4993], ["O", 0.247, 0.7529, 0.5945], ["O", 0.3903, 0.3655, 0.9728], ["O", 0.2677, 0.5011, 0.855], ["Hf", 0.3718, 0.1567, 0.8347], ["O", 0.7555, 0.7648, 0.5377], ["O", 0.3797, 0.914, 0.9833], ["Hf", 0.0942, 0.3286, 0.6564], ["O", 0.5339, 0.484, 0.6039], ["Hf", 0.4236, 0.8868, 0.5786], ["Hf", 0.1208, 0.3712, 0.8288], ["Hf", 0.6422, 0.1152, 0.5815], ["O", 0.6785, 0.6031, 0.9593], ["Hf", 0.652, 0.6217, 0.5702], ["O", 0.8008, 0.0178, 0.6088], ["O", 0.449, 0.0065, 0.6993], ["O", 0.0036, 0.945, 0.7919], ["O", 0.198, 0.4303, 0.6979], ["O", 0.771, 0.3437, 0.872], ["O", 0.3649, 0.8648, 0.5073], ["O", 0.2432, 0.2518, 0.6194], ["Hf", 0.6336, 0.9991, 0.887], ["Hf", 0.8167, 0.398, 0.7412], ["O", 0.8715, 0.4016, 0.9685], ["O", 0.7345, 0.4771, 0.6788], ["O", 0.0712, 0.1827, 0.8142], ["Hf", 0.6615, 0.099, 0.7671], ["O", 0.2382, 0.2647, 0.8799], ["O", 0.1707, 0.1788, 0.699], ["Hf", 0.6403, 0.4391, 0.8307], ["O", 0.2561, 0.6905, 0.6822], ["O", 0.454, 0.0172, 0.8787], ["Hf", 0.3286, 0.1184, 0.6679], ["O", 0.4872, 0.7043, 0.575], ["O", 0.5315, 0.022, 0.5334], ["O", 0.0563, 0.9704, 0.5931], ["Hf", 0.1552, 0.1279, 0.5714], ["Hf", 0.9007, 0.8824, 0.851], ["O", 0.1933, 0.7814, 0.9432], ["O", 0.7199, 0.0972, 0.8399], ["O", 0.7272, 0.8382, 0.8815], ["O", 0.6544, 0.922, 0.7848], ["O", 0.2766, 0.2914, 0.7895], ["Hf", 0.1449, 0.6462, 0.9002], ["Hf", 0.1203, 0.5986, 0.5708], ["Hf", 0.63, 0.8555, 0.6709], ["Hf", 0.3591, 0.8524, 0.7149], ["O", 0.5096, 0.238, 0.6061], ["Hf", 0.6704, 0.7407, 0.775], ["O", 0.2279, 0.0016, 0.8565], ["O", 0.8816, 0.8791, 0.965], ["O", 0.4433, 0.8003, 0.6491], ["Hf", 0.894, 0.4677, 0.9], ["O", 0.9418, 0.5376, 0.7171], ["O", 0.4297, 0.27, 0.694], ["Hf", 0.3543, 0.3986, 0.7403], ["O", 0.012, 0.2437, 0.5928], ["O", 0.7566, 0.5675, 0.8686], ["O", 0.2472, 0.5452, 0.7691], ["Hf", 0.1276, 0.8392, 0.6354], ["O", 0.7189, 0.5327, 0.776], ["O", 0.2862, 0.7473, 0.8616], ["O", 0.1613, 0.6512, 0.508], ["Hf", 0.1823, 0.8605, 0.8105], ["Hf", 0.1016, 0.1336, 0.898], ["Hf", 0.1236, 0.5994, 0.7191], ["O", 0.5552, 0.6922, 0.827], ["O", 0.9911, 0.7308, 0.5902], ["Hf", 0.3209, 0.8914, 0.9139], ["O", 0.3079, 0.0303, 0.5973], ["O", 0.0258, 0.5002, 0.6322], ["O", 0.0358, 0.5246, 0.8601], ["O", 0.7776, 0.7604, 0.7092], ["O", 0.2203, 0.988, 0.7609], ["Hf", 0.3791, 0.62, 0.8168], ["O", 0.9981, 0.3053, 0.88], ["O", 0.0889, 0.7414, 0.7625], ["O", 0.7965, 0.505, 0.5887], ["O", 0.9396, 0.0555, 0.8736], ["O", 0.7512, 0.2513, 0.6191], ["O", 0.8629, 0.1359, 0.7632], ["O", 0.8461, 0.7755, 0.7962], ["O", 0.954, 0.3712, 0.7899], ["Hf", 0.8259, 0.1319, 0.6735], ["O", 0.7364, 0.2104, 0.5317], ["Hf", 0.8822, 0.878, 0.5711], ["O", 0.9125, 0.9369, 0.5109], ["Hf", 0.8629, 0.5986, 0.6551], ["O", 0.4941, 0.7842, 0.9288], ["O", 0.2205, 0.0366, 0.9416], ["Hf", 0.6259, 0.6729, 0.8998], ["O", 0.8629, 0.369, 0.4948], ["O", 0.6768, 0.0531, 0.9479], ["O", 0.3344, 0.7758, 0.7782], ["O", 0.2304, 0.9434, 0.674], ["O", 0.5404, 0.7724, 0.7241], ["Hf", 0.065, 0.0973, 0.7517], ["Hf", 0.3943, 0.6198, 0.6337], ["O", 0.9426, 0.275, 0.6907], ["Hf", 0.8703, 0.2177, 0.8315], ["O", 0.0206, 0.4672, 0.54], ["Hf", 0.5835, 0.3621, 0.6614], ["O", 0.9839, 0.6311, 0.9389], ["O", 0.279, 0.5055, 0.5949], ["O", 0.0508, 0.7938, 0.8619], ["O", 0.4904, 0.1356, 0.7858], ["O", 0.4737, 0.4703, 0.7883], ["O", 0.7225, 0.7249, 0.6258], ["O", 0.2723, 0.2479, 0.5335], ["O", 0.1159, 0.1082, 0.5015], ["O", 0.5713, 0.9598, 0.6133], ["Hf", 0.9373, 0.8316, 0.7369], ["O", 0.5057, 0.5237, 0.8836], ["Hf", 0.3681, 0.4024, 0.9018], ["Hf", 0.8657, 0.3437, 0.5659], ["O", 0.2361, 0.517, 0.9404], ["O", 0.0478, 0.1856, 0.9584], ["O", 0.7027, 0.0117, 0.6994], ["O", 0.4761, 0.2863, 0.8649]]}, "definitions": "The barrier for holes is the channel's valence edge less the insulator's, and that for electrons is the insulator's conduction edge less the channel's. By our own rule, the glass's valence edge passes over one filled level for every 20 anions, which in oxides usually puts it 0.2 to 0.7 eV under the highest, and with nitrogen can put it further. Its conduction edge passes over up to as many empty levels that are spread over fewer than ten atoms.", "run_times": ["r²SCAN and HSE06 on the channel's crystal in our DFT code (8 atoms): 15 s on 16 vCPUs (AMD EPYC).", "melt, quench and vibrations of the glass with PET-MAD, 6 runs (99 atoms): 858 to 1,550 s each on 4 vCPUs (AMD EPYC, Intel Xeon).", "r²SCAN relaxation of the glass in our DFT code, 6 runs (99 atoms): 121 to 575 s each on 16 vCPUs (AMD EPYC, Intel Xeon).", "levels of the glass in our DFT code, once with HSE06 and twice with dielectric-dependent PBE0, 6 runs (99 atoms): 457 to 883 s each on 16 vCPUs (AMD EPYC, Intel Xeon).", "melt and quench of the insulator on the channel with PET-MAD, 10 runs (214 atoms): 559 to 2,230 s each on 16 vCPUs (AMD EPYC, Intel Xeon).", "r²SCAN relaxation of the stack in our DFT code, 10 runs (214 atoms): 321 to 572 s each on 16 vCPUs (AMD EPYC, Intel Xeon)."]}